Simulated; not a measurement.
{"what": "Modifying a surface, as before an etch: added HBr, on bare rutile TiO₂(110)", "coverage": "4 HBr molecules in the cell, which is 3.5 per nm², or 2/3 for each (1×1) cell of the unreconstructed face", "series": "The coverage changes, through 1, 2, 3, 4, 6 and 9 in the cell.", "method": "Plane-wave PAW DFT in our DFT code, with a smooth cutoff centred on 570 eV, a Γ-centred 2×2 mesh, a dipole correction, and Gaussian smearing of 0.02 eV, extrapolated to zero. Slabs and gases were relaxed in r²SCAN+rVV10. RPBE, rev-vdW-DF2 and HSE06 are single points on the r²SCAN+rVV10 structures and lattice, and of those only rev-vdW-DF2 has dispersion. The cell keeps the untreated lattice, so a modified layer can be strained. Energies have no zero-point, thermal or spin–orbit terms, and none is a barrier. Each slab's energy had a search for lower electronic states, spin-polarised ones included (a lighter one in HSE06). Each gas is the lowest of a few shapes, in each functional's own lowest spin, which needn't be the measured ground state.", "starting_surface": "Ti₃₆H₁₂O₇₈, over 114.8 Å². The slab was cut from the bulk crystal, with 3 trilayers, of which the lowest is held. Its back has split water, which stands in for the crystal below. Binding on this face swings with the number of layers. On the bare slab, split water is bound about 0.1 eV (8%) more strongly than the mean for six and seven layers, and NH₃ within 2% of it. The slab's highest filled level lies in its lower half, about 0.3 eV inside the upper half's gap.", "search": "Basin hopping with short anneals, on the learned potentials PET-MAD-XS and PET-MAD-S (1.6), which have no spin, tried 8,154 structures, with the added atoms on the surface, in its bonds and beneath it. The lowest structures at a lower coverage (repeated at other sites), at a neighbouring coverage (after a further search) and with other added elements were also tried here, first on a learned potential. The structure shown was missed by this coverage's own search, and made from the lowest with another element in the added one's place. The surface's own atoms could move, but none was added or lost. A structure didn't count if a molecule had come off (but for a hydride that hydrogen bonds hold), if two like added atoms had bonded, if one lay among the held atoms, or if it stood over 6 Å above the starting top. DFT calculated 17 of them and relaxed 12, with PET-MAD-S choosing the optimiser's steps. The lowest in this cell needn't be the real surface's form, nor one that it can reach.", "known_errors": "This surface's values haven't been checked against measurements. On elemental metals, r²SCAN+rVV10 overbound 14 measured adatoms by a mean 12% of their bonds (0.41 eV), and RPBE erred by 5%. Against nine measured enthalpies of reactions among main-group gases, the bare electronic energies were off by a mean 2% (0.16 eV) in r²SCAN+rVV10, 8% in RPBE, 5% in rev-vdW-DF2 and 2% in HSE06. Against four of tungsten's fluorides, which also lack spin–orbit coupling, r²SCAN+rVV10 overbound by a mean 7% (0.9 eV). Removal energies haven't been checked against measurements, and aren't etch rates. They can jump by several eV between coverages, with how well the hole heals. Of about 1,600 whose remaining atoms another calculation also reached, a fifth were over 10% lower with the rest in its lowest known form. RPBE's removal energies can be far below the others'. In one test each on Si, TiN and HfO₂, relaxing the slabs in RPBE at its own volume raised them by 1, 5 and 19% (up to 0.65 eV), which closed under a fifth of that difference. A second search, twice as hard and from another seed, ended over 0.05 eV a cell above or below the first in 3 of 78 plain overlayers, and in 33 of 76 rebuilt layers. Those 33 differed by a median 3% of the mean reaction energy (0.04 eV), and four by over 10%. On the same structures and one k-point, VASP differed from our DFT code by a mean 0.7% in both 173 reaction energies (0.01 eV) and 100 removal energies (0.03 eV). Lower structures can still have been missed. A rebuilt layer's shift of levels depends on the structure that its search ended in, which all the methods share. In 76 such layers a second search moved it by a mean 22% (0.24 eV) in r²SCAN+rVV10, and by up to 2 eV, with a change of sign. It moved 78 plain overlayers' shifts by a mean 4%, and seven of those by 0.05 to 0.5 eV.", "lowest_structure_in_r²SCAN+rVV10": "Back bonds broken in the cell: 3. Added atoms that lie beneath a neighbour, other than H on N, O or a halogen: 0. Still whole: 0 of the 4 HBr. New bonds among the surface's own atoms: 1 Ti–O. A structure with no broken back bond, and no added atom beneath a neighbour, is within 0.01 eV for each added atom, which is too near to rank. Formed, and still on the surface: 1 H₂O (1 bonded to an atom of the surface).", "reaction_energies_eV (negative is downhill)": [{"reaction": "HBr(g) → HBr(surface, split or whole)", "mean_from_the_starting_surface": {"r²SCAN+rVV10": -1.37, "RPBE": -0.47, "rev-vdW-DF2": -1.17, "HSE06": -1.0}, "methods_on_its_sign": "they agree", "mean_from_3_to_4_in_the_cell": {"r²SCAN+rVV10": -1.19, "RPBE": -0.25, "rev-vdW-DF2": -1.0, "HSE06": -0.79}}], "taking_off_an_atom": {"about": "The energy to take one atom of the surface into the gas, alone or with ligands from within 5 Å. PET-MAD-S ranked up to 12 unlike atoms that have enough within that reach, mostly with only their own and the nearest others, and DFT relaxed what the easiest of those left behind. That had no further search, so each value is an upper bound on its reaction's energy in this cell. A lone atom was taken from a modified site. Bonds and moves are net changes, since a like atom can drop into the hole. Only these products were tried.", "from_this_surface": [{"leaves_as": "H₂O(g)", "its_unpaired_electrons_in_r²SCAN+rVV10": 0, "energy_eV": {"r²SCAN+rVV10": 1.49, "RPBE": 0.6, "rev-vdW-DF2": 1.29, "HSE06": 1.14}, "methods_on_the_sign": "they agree", "bonds_cut": {"Ti–O": 1}, "its_ligands": "It had 2 of its 2 ligands already.", "atoms_tried": 12, "largest_move_of_the_rest_Å": 0.18}]}, "the_modified_layer": {"about": "All in r²SCAN+rVV10, as means over each group. For the surface's own atoms, two numbers are the values before and after the modification. Bonds are judged by distance. A back bond joins two of the starting surface's atoms, other than H and terminal groups, and counts as broken once it's 25% longer or another atom has gone into it. ICOHP (more negative for a stronger covalent bond, and not a bond energy) and the bond order ICOBI come from our DFT code's own, still provisional projection, and compare only between bonds of the same elements. Bader's charges are left out where their basins are in doubt. Löwdin's depend on the projection, and show only trends.", "added_atoms": [{"atoms": "3 Br, bonded to 1 Ti", "height_over_those_Å": 2.53, "Bader_charge_e": -0.56, "Löwdin_charge_e": -0.33, "Br–Ti": {"length_Å": 2.533, "range_Å": [2.37, 2.63], "ICOHP_eV": -3.26, "ICOBI": 0.73}}, {"atoms": "1 Br, bonded to 2 Ti", "height_over_those_Å": 2.06, "Bader_charge_e": -0.55, "Löwdin_charge_e": -0.26, "Br–Ti": {"length_Å": 2.604, "ICOHP_eV": -2.49, "ICOBI": 0.48}}, {"atoms": "4 H, bonded to 1 O", "height_over_those_Å": 0.59, "Bader_charge_e": 0.62, "Löwdin_charge_e": 0.4, "H–O": {"length_Å": 0.983, "ICOHP_eV": -8.83, "ICOBI": 0.71}}], "lowest_and_highest_added_atom_over_the_starting_top_Å": [0.67, 1.38], "mean_distance_to_the_nearest_like_added_atom_Å": {"H": 2.46, "Br": 3.94}, "the_surface's_atoms": [{"atoms": "2 O, bonded to 1 H of the added atoms", "rise_Å": 0.01, "Bader_charge_e": [-1.04, -1.22], "change_of_Löwdin_charge_e": -0.11, "back_bonds_an_atom": {"before": 2.0, "kept": 2.0}, "kept_back_bonds": {"to": "Ti", "length_Å": [1.817, 1.98], "ICOHP_eV": [-6.06, -3.85], "ICOBI": [0.99, 0.545]}}, {"atoms": "1 O, bonded to 2 H of the added atoms", "rise_Å": 0.74, "Bader_charge_e": [-1.04, -1.24], "change_of_Löwdin_charge_e": -0.07, "back_bonds_an_atom": {"before": 2.0, "kept": 0.0, "broken": 2.0, "new": {"Ti": 1.0}}}, {"atoms": "5 Ti, bonded to 1 Br of the added atoms", "rise_Å": 0.04, "Bader_charge_e": [2.33, 2.3], "change_of_Löwdin_charge_e": -0.07, "back_bonds_an_atom": {"before": 5.4, "kept": 4.8, "broken": 0.6}, "kept_back_bonds": {"to": "O", "length_Å": [1.958, 1.949], "ICOHP_eV": [-4.26, -4.3], "ICOBI": [0.64, 0.643]}}], "broken_back_bonds_in_the_cell": 3}, "levels_eV": {"about": "The edges are the highest filled and lowest empty levels on the mesh, from the vacuum over the top face. The whole slab's are often states of its untreated back, so the upper half's take only levels with a third or more of their weight above about the starting slab's middle, and can jump by 1 eV or more as a level crosses that share. They are a thin slab's, which may be surface states, and aren't the bulk's ionisation energy or electron affinity.", "edges": {"r²SCAN+rVV10": {"before": {"whole_slab": [-7.53, -5.29], "upper_half": [-7.93, -5.29]}, "after": {"whole_slab": [-7.51, -5.76], "upper_half": [-7.51, -5.64]}}, "HSE06": {"before": {"whole_slab": [-8.27, -4.87], "upper_half": [-8.65, -4.87]}, "after": {"whole_slab": [-8.01, -5.36], "upper_half": [-8.01, -5.25]}}}, "rise_of_the_vacuum_level_over_the_held_atoms'_potential": {"r²SCAN+rVV10": 0.53, "RPBE": 0.57, "rev-vdW-DF2": 0.43, "HSE06": 0.55}}, "other_structures": {"others_that_r²SCAN+rVV10_relaxed_to_within_0.01_to_0.2_eV_a_cell": 5, "some_with_other_sites_or_bonds (which needn't be the next lowest)": [{"r²SCAN+rVV10_energy_above_this_one_eV_a_cell": 0.04, "added_atoms": "4 Br bonded to 1 Ti; 4 H bonded to 1 O. Broken bonds of the surface's own: 0."}, {"r²SCAN+rVV10_energy_above_this_one_eV_a_cell": 0.16, "added_atoms": "4 Br bonded to 1 Ti; 4 H bonded to 1 O. Broken bonds of the surface's own: 1."}]}, "structure": {"about": "Relaxed in r²SCAN+rVV10, in Cartesian Å, and without its 84 deepest atoms.", "cell": [[10.972, 0.0, 0.0], [3.312, 10.46, 0.0], [0.0, 0.0, 30.0]], "added": ["Br 4.84 3.47 13.46", "Br 3.59 10.28 13.39", "Br 9.57 6.73 13.37", "H 11.31 8.16 13.34", "H 12.65 9.12 13.33", "Br 9.04 2.70 12.83", "H 4.80 8.48 12.76", "H 10.98 4.95 12.75"], "others": ["O 11.92 8.73 12.82", "O 5.22 7.88 12.10", "O 11.46 4.42 12.08", "O 7.60 9.54 12.03", "O 6.68 0.81 12.03", "O 2.88 6.13 12.02", "Ti 4.79 3.46 11.09", "Ti 8.78 10.41 10.97", "Ti 1.78 5.27 10.91", "O 2.84 3.60 10.90", "O 5.27 5.36 10.90", "O 4.30 1.58 10.89", "O 11.47 1.89 10.88", "O 7.58 7.05 10.87", "Ti 6.53 8.71 10.86", "Ti 7.76 1.61 10.85", "O 9.09 0.14 10.85", "O 9.99 8.81 10.84", "Ti 4.06 6.92 10.84", "O 6.72 3.33 10.84", "O 11.49 6.81 10.80", "O 5.31 10.33 10.80", "O 2.90 8.56 10.80", "Ti 9.55 6.93 10.78", "O 9.08 5.03 10.77", "Ti 3.37 10.41 10.77", "Ti 11.91 8.71 10.77", "Ti 10.33 3.47 10.68", "Ti 2.41 1.73 10.58", "Ti 7.18 5.18 10.57", "O 9.10 2.59 9.58", "O 11.49 4.31 9.51", "O 6.68 0.84 9.51", "O 2.90 6.07 9.50", "O 7.63 9.55 9.50", "O 5.26 7.79 9.50", "O 11.91 8.72 8.85", "O 0.03 0.00 8.84", "O 9.53 6.96 8.83", "O 4.77 3.48 8.81", "O 2.39 1.75 8.80", "O 7.15 5.23 8.79"]}, "run_times": ["r²SCAN+rVV10 relaxation of the starting surface in our DFT code, with other functionals' single points (126 atoms): 2,396 s on 16 vCPUs (Intel Xeon).", "r²SCAN+rVV10 relaxations of a gas in our DFT code, with other functionals' single points, 2 runs (2 to 3 atoms): 320 to 800 s each on 8 vCPUs (AMD EPYC).", "relaxations with the treatment undone, on the learned potential PET-MAD-S (1.6): 31 s on 16 vCPUs (AMD EPYC 9755).", "HSE06 single points in our DFT code, from r²SCAN+rVV10's states (126 atoms): 1,237 s on 32 vCPUs (Intel Xeon).", "basin hopping on the learned potentials PET-MAD-XS and PET-MAD-S (1.6), 3 runs (134 atoms): 2,457 to 3,504 s each on 16 vCPUs (AMD EPYC, Intel Xeon).", "r²SCAN+rVV10 relaxations of a coverage's candidates in our DFT code, with other functionals' single points, 2 runs (134 atoms): 692 to 2,848 s each on 16 vCPUs (AMD EPYC).", "relaxations with a learned potential, and not DFT, 3 runs (134 atoms): 1 to 5 s each on one shared H100.", "r²SCAN+rVV10 relaxations of the surfaces that products leave behind, in our DFT code, with other functionals' single points (131 atoms): 1,077 s on 16 vCPUs (Intel Xeon).", "HSE06 single points in our DFT code, from r²SCAN+rVV10's states (134 atoms): 84 s on one H100."]}